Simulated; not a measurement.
{"formula": "Ba2SnTe5", "space_group": "Cm", "property": "relaxed structure and formation energy", "method": {"name": "r²SCAN+rVV10", "program": "dft"}, "notes": ["The values with spin–orbit coupling rest on a further run, with no atom moved. All the others leave it out.", "The hull is built from a list of measured and predicted phases of these elements, in the same method. Most of those were relaxed by a learned potential and then loosely by DFT, which in a few left the potential's cell as it was.", "The states at the Fermi level are averaged over about 0.1 eV.", "A label such as Te1 counts that element's sites, in the structure's order.", "Through its 8 Te, Ba shares faces with 2 Ba, edges with 4 Ba and 4 Sn, and corners with 8 Ba. Through its 5 Te, Sn shares edges with 8 Ba.", "The formation energy is relative to bcc Ba, grey Sn and trigonal Te."], "values": {"formation_energy_eV_per_atom": -1.064, "energy_above_hull_meV_per_atom": 117, "cohesive_energy_eV_per_atom": 3.62, "band_gap_eV": 0.0, "states_at_fermi_level_per_eV_per_atom": 0.07, "unenhanced_sommerfeld_coefficient_mJ_per_K2_per_mol_of_atoms": 0.17, "density_g_per_cm3": 5.63, "volume_Å3_per_atom": 38.0, "magnetic_order": "none", "formation_energy_with_spin_orbit_eV_per_atom": -1.062, "band_gap_with_spin_orbit_eV": 0.0, "states_at_fermi_level_with_spin_orbit_per_eV_per_atom": 0.07, "dimensions_of_bonding": 3, "is_polar": true, "nearest_neighbours_Å": {"Sn–Te": 2.8, "Te–Te": 2.81, "Ba–Te": 3.62}, "neighbours": {"Ba": "8 Te at 3.62 to 3.74 Å [1 more Te at 4.18 Å]", "Sn": "5 Te at 2.80 to 3.27 Å [SnTe₅ square pyramid]", "Te1": "1 Sn at 2.80 Å, 1 Te at 3.34 Å and 4 Ba (2 at 3.64 and 2 at 3.66 Å)", "Te2": "4 Te (1 at 2.81, 2 at 3.15 and 1 at 3.34 Å) and 1 Sn at 3.02 Å", "Te3": "1 Te at 2.81 Å, 1 Sn at 3.27 Å and 4 Ba (2 at 3.62 and 2 at 3.68 Å)", "Te4": "1 Sn at 2.87 Å, 1 Te at 3.15 Å (Sn–Te–Te 167°) and 4 Ba (1 at 3.66, 2 at 3.70 and 1 at 3.74 Å)"}, "lowest_mixture_of_other_formulas": [{"formula": "BaTe2", "space_group": "I4/mcm", "share_of_atoms": 0.6, "formation_energy_eV_per_atom": -1.433, "structure_is_from": "the Materials Project"}, {"formula": "Sn4Te5", "space_group": "P-3m1", "share_of_atoms": 0.225, "formation_energy_eV_per_atom": -0.26, "structure_is_by_analogy": true}, {"formula": "Ba2SnTe4", "space_group": "P2_1/c", "share_of_atoms": 0.175, "formation_energy_eV_per_atom": -1.3, "structure_is_by_analogy": true}], "energy_above_that_mixture_meV_per_atom": 81}, "measured": ["Measured on Ba2SnTe5 (monoclinic): density 5.845 g/cm³ (calculated from lattice parameters, X-ray).", "Measured on Ba2SnTe5 (orthorhombic): density 5.953 g/cm³ (single crystal, calculated from lattice parameters, X-ray).", "Measured on Ba2SnTe5 (P21/c): volume 36.63 Å³/atom (293 K, diffraction)."], "structure": {"cell": {"a": 8.775, "b": 11.648, "c": 7.353, "beta": 126.01}, "sites": [["Ba", "4b", 0, 0.2467, 0], ["Sn", "2a", 0.0982, 0, 0.5545], ["Te", "2a", 0.2662, 0, 0.0165], ["Te", "2a", 0.4456, 0, 0.5624], ["Te", "2a", 0.7488, 0, 0.0206], ["Te", "4b", 0.4956, 0.2615, 0.4996]], "relaxed_in": "r²SCAN+rVV10", "before_relaxation": {"source": "a calculated one from the Alexandria database", "space_group": "Cm", "cell": {"a": 8.932, "b": 11.746, "c": 7.431, "beta": 126.33}, "sites": [["Ba", "4b", 0, 0.2465, 0], ["Sn", "2a", 0.0956, 0, 0.547], ["Te", "2a", 0.264, 0, 0.0132], ["Te", "2a", 0.4463, 0, 0.5559], ["Te", "2a", 0.7485, 0, 0.0213], ["Te", "4b", 0.4966, 0.2576, 0.4991]]}}, "notes_on_the_results": {"notes": ["DFT reaches this structure both by itself and after a learned potential has taken the relaxation's first steps. No distortion of lower symmetry was looked for, except any that an order of spins or orbitals brings, so the crystal may be unstable against one.", "The crystal lies 117 meV per atom above another structure of this formula, in space group P2_1/c. That structure has a formation energy of −1.182 eV per atom and 36.9 Å³ per atom, and is listed with 96 atoms in its primitive cell. On its own mesh of k-points, that structure's gap is 0.2 eV in r²SCAN+rVV10 (a full calculation, which looks between those k-points, may find it up to 1 eV narrower, or closed). The Materials Project or the COD lists a sample in that space group.", "No moments survive from a start with parallel spins.", "It has no gap, as the valence and conduction bands overlap, by at least 0.39 eV.", "With spin–orbit coupling it has no gap, as the valence and conduction bands overlap by at least 0.34 eV. Without it there is none, as they overlap by at least 0.39 eV. The two overlaps come from different k-points, so a change in them needn't all be the coupling's."], "on_the_method": {"known_error": "On compounds with a large volume per atom in our tests, it missed measured formation enthalpies by 0.06 eV per atom and volumes by 1.7% on average. Its competing phases and elements may have used any of our builds. Put on one zero, their energies agreed within 0.13 meV per atom in nine of ten, but about one magnetic run in fifty ended in another state."}}, "run_times": {"relaxation_and_ground_state": ["The learned potential PET-MAD, first guess at the structure, which DFT may not use (8 atoms): 16 s on 4 vCPUs (AMD EPYC).", "r²SCAN+rVV10 single point, 3 runs (8 atoms): from 24 s (3×3×3 k-mesh, spin-polarised) to 42 s (105 k-points, light settings) on 4 vCPUs (Intel Xeon), summing to 96 s.", "r²SCAN+rVV10 single point (8 atoms, 105 k-points, spin-polarised, light settings): 8 s on 16 vCPUs (AMD EPYC).", "r²SCAN+rVV10 relaxation, 4 runs (8 atoms): from 9 s (60 k-points, 7 steps) to 69 s (288 k-points, 7 steps) on 16 vCPUs, summing to 2.5 min.", "r²SCAN+rVV10 single point with band energies, 3 runs (8 atoms, 168 k-points): from 19 s (bands at 10 k-points) to 47 s (bands at 239 k-points) on 16 vCPUs (Intel Xeon), summing to 86 s.", "r²SCAN+rVV10 single point with density of states (8 atoms, 60 k-points, 480-point k-mesh for the density of states): 37 s on 16 vCPUs (Intel Xeon).", "r²SCAN+rVV10+SOC single point with density of states (8 atoms, 60 k-points, 480-point k-mesh for the density of states): 33 s on 16 vCPUs (AMD EPYC).", "r²SCAN+rVV10+SOC single point with band energies (8 atoms, 60 k-points, bands at 13 k-points): 49 s on 16 vCPUs (Intel Xeon).", "Together these used 1.7 vCPU-hours."]}}